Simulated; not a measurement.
{"formula": "C4H4CuO6", "space_group": "P2_12_12", "property": "magnetic ground state among collinear orders", "method": {"name": "r²SCAN+rVV10", "program": "dft", "known_error": "On insulators without a U in our tests, it told rightly whether a magnet has a net moment or is an antiferromagnet in 124 of 135, missed measured ordered moments by 0.4 μB on average, and gave an order to 9 of 22 that really have none. Its competing phases and elements may have used any of our builds. Put on one zero, their energies agreed within 0.13 meV per atom in nine of ten, but about one magnetic run in fifty ended in another state."}, "notes": ["The moments are spins alone, and a site's is that within a sphere whose radius is about 0.4 of its atom's shortest bond.", "A label such as O2 counts that element's sites, in the structure's order.", "r²SCAN binds monovalent Cu in oxides too weakly against divalent Cu and the metal, by about 0.1 eV for each Cu atom in our test against measurement. So it makes Cu₂O unstable against CuO and Cu, though the real one is stable.", "Without a U, the gap in r²SCAN+rVV10 of a compound with moments on an open d shell can be several times too narrow."], "caution": "Some of these results are doubtful; see the notes after them.", "structure": {"cell": {"a": 4.928, "b": 11.691, "c": 8.921}, "sites": [["Cu", "4c", 0.0785, 0.2125, 0.2541], ["H", "4c", 0.1567, 0.917, 0.9], ["H", "4c", 0.164, 0.3613, 0.891], ["H", "4c", 0.2213, 0.0515, 0.6227], ["H", "4c", 0.2473, 0.9903, 0.3365], ["C", "4c", 0.0278, 0.9355, 0.9967], ["C", "4c", 0.0965, 0.8435, 0.5393], ["C", "4c", 0.09, 0.0534, 0.524], ["C", "4c", 0.2373, 0.1298, 0.9761], ["O", "4c", 0.1425, 0.6228, 0.1442], ["O", "4c", 0.1599, 0.7847, 0.4259], ["O", "4c", 0.1622, 0.8998, 0.1332], ["O", "4c", 0.1715, 0.687, 0.9105], ["O", "4c", 0.1888, 0.8305, 0.6688], ["O", "4c", 0.2446, 0.0625, 0.3901]], "relaxed_in": "r²SCAN+rVV10", "starting_structure": "a measured one from the Crystallography Open Database"}, "values": {"magnetic_order": "ferromagnetic", "kind_of_order_is_decided_in_this_method": false, "net_moment_μB_per_formula_unit": 1.0, "magnetisation_T": 0.091, "site_moments_μB": {"Cu": 0.7, "O2": 0.05, "O4": 0.04, "O5": 0.06}, "list_of_orders": [{"order": "spins opposed in none of the Cu–Cu pairs at 4.93 Å, all at 5.03 Å, all at 5.23 Å and all at 6.77 Å", "energy_meV_per_magnetic_atom": -0.2}, {"order": "spins opposed in none of the Cu–Cu pairs at 4.93 Å, none at 5.03 Å, all at 5.23 Å and none at 6.77 Å", "energy_meV_per_magnetic_atom": -0.2}, {"order": "spins opposed in none of the Cu–Cu pairs at 4.93 Å, all at 5.03 Å, none at 5.23 Å and all at 6.77 Å", "energy_meV_per_magnetic_atom": 0.0}, {"order": "parallel spins", "energy_meV_per_magnetic_atom": 0}, {"order": "spins opposed in all of the Cu–Cu pairs at 4.93 Å, none at 5.03 Å, half at 5.23 Å and all at 6.77 Å", "energy_meV_per_magnetic_atom": 1.0}]}, "ground_state": {"method": "r²SCAN+rVV10", "program": "dft", "energy_above_hull_meV_per_atom": 160}, "notes_on_the_results": {"notes": ["By their coarse meshes of k-points, the list's energies can be several meV off.", "The magnetic order is undecided, since the lowest states are too close to rank with confidence. One of them has opposed spins and no net moment, and the values are for another.", "No state is clearly lower than this one, of those found from 15 collinear starts. The list's distances and energies, per Cu, are from rougher runs with fewer k-points, on the structure relaxed from parallel spins. With the full k-points, and relaxed only where that promised a gain, the best other state lies 0.2 meV per Cu lower. That is so slight that parallel spins are shown by convention. The gap depends on the order: in r²SCAN+rVV10 and on the same k-points, another state, with opposed spins and no net moment, has a gap that is 0.12 eV wider. The list leaves out further states, from +1.0 up."]}}